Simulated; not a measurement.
{"formula": "NbS", "space_group": "P6_3/mmc", "property": "surface energy and work function", "of": {"face": "(1 0 -1 1)", "terminations": ["S, with Nb at 0.22 Å beneath it as cut", "Nb, with S at 1.09 Å beneath it as cut"]}, "method": {"name": "r²SCAN on a slab", "program": "dft", "known_error": "In our r²SCAN tests, work functions were 0.2 eV too low on average and up to 0.7 (37 faces of 16 crystals), and five elements' mean surface energies within 21% of measurement; compounds' are untested."}, "notes": ["The surface stress is rough: in our test on one face of a metal, it went from 0.8 to 1.9 N/m with the mesh and the thickness.", "The cut breaks 21.0 Nb–Nb (3.30 to 3.31 Å) and 21.0 Nb–S (2.52 Å) bonds per nm², for the two new faces together.", "The slab's two sides differ, so its energy and stress are their means, and any pair of numbers is in the order of the terminations.", "The slab is bare and stoichiometric. A learned potential (PET-OMat) chose its cut and starting positions, from which r²SCAN relaxed it, with its middle held. A reconstruction may have been missed, and no other thickness was tried."], "values": {"mean_surface_energy_J_per_m2": 1.13, "work_function_eV": [4.26, 3.54], "mean_tensile_surface_stress_averaged_over_directions_N_per_m": 0.4, "outer_atoms_move_out_from_slab_middle_A": [{"S": 0.06}, {"Nb": -0.34}]}, "structure": {"cell": {"a": 3.299, "c": 6.624}, "sites": [["Nb", "2a", 0, 0, 0], ["S", "2c", "1/3", "2/3", 0.25]], "relaxed_in": "r²SCAN", "starting_structure": "a measured one from the Crystallography Open Database", "slab": {"atoms": 24, "thickness_A": 15.7, "surface_cell": {"a": 3.3, "b": 7.4, "gamma": 77.1}}}, "ground_state": {"method": "r²SCAN", "program": "dft", "energy_above_hull_meV_per_atom": 79, "magnetic_order": "none"}, "notes_on_the_results": {"notes": ["Another cut of this face gives 0.97 J/m²."]}, "run_times": {"this_property": ["The learned potential PET-OMat, first guess at the structure, which DFT may not use (4 atoms): 9 s on 4 vCPUs (AMD EPYC).", "The learned potential PET-OMat, screening and relaxations of candidate slabs, 3 runs (at most 112 atoms): from 20 s (1 face) to 2.0 min (13 faces) on 16 vCPUs (AMD EPYC), summing to 3.1 min.", "r²SCAN relaxation in a fixed cell, 4 runs (cell with vacuum): from 21 s (24 atoms, 66 k-points, 6 steps) to 57 s (24 atoms, 55 k-points, 7 steps) on 16 vCPUs (AMD EPYC), summing to 2.5 min.", "r²SCAN single point, 5 runs: from 9 s (8 atoms, 1,700 k-points) to 48 s (48 atoms, 68 k-points, cell with vacuum) on 16 vCPUs (AMD EPYC), summing to 2.4 min.", "r²SCAN single point, 3 runs: from 25 s (4 atoms, 3,519 k-points) to 65 s (8 atoms, 1,700 k-points) on 4 vCPUs (AMD EPYC), summing to 2.2 min.", "Together these used 2.3 vCPU-hours.", "These runs were for 4 cuts of its faces together."]}}